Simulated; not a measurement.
{"material": "amorphous SiO₂/largely crystalline HfO₂ with an oxide layer of 50% Mg and 50% Sr", "family": "dipole layers between amorphous silica and largely crystalline hafnia", "design": {"dopant": "Mg", "codopant": "Sr", "share": 50}, "added_cations_1e14_per_cm2": {"Mg": 3.63, "Sr": 3.63}, "method": "Learned potentials made this structure. NEP89 quenched the two films, and PET-MAD relaxed them, and then, with every mass set to 25 u, melted the middle of the stack at 5000 K, held it at 3200 K for 4.5 ps, cooled it to 1400 K in 9 ps and then to 100 K, and relaxed it. r²SCAN at 500 eV (PAW, Γ point, dipole correction) then relaxed it for up to 12 steps, towards 0.12 eV/Å. Atoms tagged 0 stayed where the potentials put them, and those tagged 2 moved as one body. The undoped stacks' and crystalline oxides' values were calculated beforehand in the DFT code, with the same PAW files. A threshold shift is the vacuum step of a blank, which is the same stack with a layer of HfO₂, less this stack's.", "check_against_measurements": "This method missed its check: for six elements, differences between mean shifts were 0.32 V off, where 0.25 was allowed and predicting no change gives 0.44. That supports a large change's direction, and not its size. The other quantities are unchecked. Measured with Sr alone, in other stacks: the most negative of five caps of unknown dose (Kirsch et al., Applied Physics Letters, 2008), whose shifts were 0.25 to 0.6 V in size (Sivasubramani et al., VLSI Symposium 2007).", "limits": "There is no silicon channel, gate metal or fixed charge, and the layer was put at the interface by hand. The potentials have no explicit long-range electrostatics. PET-MAD's energies favour large dipoles more than r²SCAN's do, so it probably exaggerates differences between layers. The slab's free faces can set its gap. The melt's height is fixed by an assumed volume for each oxide, which the added thickness mostly repeats.", "note": "This is one small glass. Its step scatters from glass to glass by 0.6 to 1.2 V, depending on the layer, so only the mean of many is a prediction. A state's shares are as the DFT code divides it among the atoms, and another division would give other shares.", "zero_of_the_shifts": "The blank only adds HfO₂ to HfO₂, which should shift nothing, yet its vacuum step lies 0.26 ± 0.05 V from that of the stack with no layer, for an unknown cause. So the zero of these shifts is unsure by about that much, and those from the blank were mostly more negative than the measured ones.", "threshold_shift_of_all_cells_V": {"mean": -0.717, "standard_error": 0.08, "cells": 128, "mean_from_the_stack_with_no_layer": -0.452}, "r2SCAN": {"vacuum_step_hafnia_less_silica_eV": -0.043, "slab_gap_eV": 3.615, "highest_filled_state_shares": {"O": 0.95, "Si": 0.0, "Hf": 0.02, "Sr": 0.01, "Mg": 0.01}, "lowest_empty_state_shares": {"O": 0.66, "Si": 0.22, "Hf": 0.03, "Sr": 0.07, "Mg": 0.02}, "threshold_shift_V": -1.296, "largest_force_left_eV_per_angstrom": 0.54, "dopants": {"Mg": {"effective_coordination_number": 4.13, "oxygen_bond_angstrom": 1.985, "share_of_its_oxygens_on_Si": 0.19, "share_of_its_oxygens_on_Hf": 0.81}, "Sr": {"effective_coordination_number": 4.87, "oxygen_bond_angstrom": 2.508, "share_of_its_oxygens_on_Si": 0.28, "share_of_its_oxygens_on_Hf": 0.72}}, "Si_O_Si_bridges": 46, "oxygens_on_one_Si": 4, "O_O_bonds": 0}, "structure_from_the_learned_potentials": {"cell_angstrom": [10.5, 10.5, 29.0], "elements": "O Si O O O O Si O O O Si O O O Si O O Si O Si O Si O O O Si O Si Si O Si Si O O O O Si O O O O O Si O O O O O Si Si Si Si O O O O O O O O Si O O Si Si Si O O Si O Si O Hf O O O Hf Hf Hf O O O Hf Hf O O O Hf Hf O O Hf O O O O Hf O O Hf Hf Hf O O O O O O Hf O Hf O O O O O Hf O Hf Hf O Hf O Hf O O O O O O Hf O Hf O O O O O Hf Hf O O O O O O O Sr Mg Sr Mg Mg Sr Mg O O O O Sr O", "tags": "1010111101100101101110101000101111011100001000010010101001000001011011002222222111221221121211111221122211222111212121212121212122112212121112111111111111111111", "positions_angstrom": [[6.932, 2.091, 14.315], [9.276, 6.598, 8.979], [1.397, 10.181, 10.529], [2.996, 5.014, 5.262], [7.413, 2.134, 11.496], [7.707, 8.164, 11.981], [0.138, 7.505, 13.453], [9.257, 10.224, 10.914], [1.563, 6.036, 6.993], [8.692, 6.231, 10.435], [0.233, 10.085, 11.621], [9.256, 2.443, 7.547], [2.486, 1.594, 8.986], [7.894, 0.062, 13.094], [8.118, 1.306, 7.436], [6.601, 10.292, 10.833], [4.168, 6.352, 12.256], [5.619, 5.34, 8.533], [3.533, 0.991, 11.462], [3.031, 10.097, 10.617], [0.499, 2.286, 10.976], [3.418, 9.474, 7.516], [4.079, 8.389, 13.993], [8.483, 7.932, 8.461], [0.479, 0.646, 12.869], [4.455, 5.193, 5.965], [5.246, 6.572, 5.603], [1.819, 4.564, 6.33], [4.086, 2.573, 11.146], [4.248, 5.209, 7.623], [0.31, 2.305, 12.605], [1.571, 2.714, 9.828], [1.797, 7.158, 13.374], [2.826, 3.443, 10.578], [0.328, 7.123, 8.926], [9.474, 6.398, 12.923], [7.89, 9.726, 11.65], [1.162, 3.348, 13.381], [0.644, 3.569, 8.834], [4.739, 2.2, 7.679], [10.146, 8.079, 6.551], [4.772, 8.794, 6.94], [8.17, 6.585, 11.926], [6.522, 4.073, 8.014], [7.016, 1.912, 6.402], [3.622, 9.763, 9.119], [6.17, 6.789, 8.061], [5.269, 2.137, 10.14], [5.922, 2.996, 6.923], [5.887, 7.631, 6.688], [6.652, 1.35, 10.288], [8.675, 8.676, 7.035], [0.094, 8.662, 12.326], [8.685, 10.321, 7.084], [9.264, 2.46, 13.196], [0.257, 4.085, 6.226], [2.465, 3.141, 6.851], [10.056, 8.032, 14.861], [2.119, 8.528, 7.369], [7.323, 1.287, 8.85], [10.026, 3.853, 7.68], [3.101, 0.407, 6.783], [5.366, 3.873, 5.663], [5.28, 5.282, 11.739], [0.922, 7.451, 7.432], [7.795, 1.772, 13.033], [6.823, 5.689, 12.266], [9.201, 5.213, 8.08], [3.338, 7.69, 12.768], [5.377, 5.334, 10.112], [3.167, 1.871, 7.531], [7.318, 8.254, 6.197], [9.932, 2.344, 22.208], [8.577, 9.348, 23.669], [3.326, 5.844, 23.679], [8.576, 5.843, 23.67], [9.945, 5.843, 22.202], [7.275, 4.091, 23.308], [9.944, 9.345, 22.2], [9.723, 5.803, 20.069], [6.619, 0.629, 18.27], [7.245, 5.98, 19.239], [2.03, 7.593, 23.309], [7.282, 7.594, 23.3], [4.791, 7.376, 17.979], [8.518, 0.608, 21.718], [6.127, 2.346, 23.737], [0.219, 2.348, 18.154], [8.518, 7.508, 19.644], [3.268, 4.086, 21.728], [1.193, 5.329, 16.305], [2.022, 0.596, 23.316], [9.593, 4.196, 18.022], [7.505, 6.026, 16.282], [4.452, 4.183, 18.126], [4.702, 1.845, 16.903], [5.786, 9.244, 17.986], [0.874, 2.344, 23.738], [5.797, 4.091, 21.924], [5.678, 2.418, 18.55], [3.216, 4.291, 19.681], [4.692, 5.844, 22.206], [0.549, 4.091, 21.925], [6.137, 5.849, 23.728], [9.65, 0.43, 18.034], [9.749, 2.291, 19.966], [3.281, 7.596, 21.724], [5.796, 0.598, 21.924], [4.68, 2.345, 22.215], [1.944, 9.245, 19.752], [2.89, 0.785, 16.69], [4.43, 5.888, 20.165], [6.138, 9.342, 23.73], [7.253, 2.397, 19.915], [5.807, 7.596, 21.912], [6.948, 3.819, 17.798], [7.275, 0.597, 23.307], [1.981, 5.933, 19.728], [4.692, 9.346, 22.208], [0.605, 9.242, 18.326], [3.318, 2.347, 23.697], [3.26, 7.603, 19.533], [8.519, 4.085, 21.72], [8.271, 4.179, 19.533], [0.885, 5.847, 23.732], [4.511, 9.358, 19.859], [3.326, 9.347, 23.68], [4.25, 2.335, 20.027], [0.548, 0.598, 21.925], [3.267, 0.608, 21.729], [5.911, 5.689, 17.399], [4.264, 9.79, 16.705], [2.024, 4.091, 23.315], [8.569, 2.346, 23.688], [1.97, 1.145, 18.43], [0.559, 7.595, 21.915], [1.328, 9.95, 16.496], [8.532, 7.596, 21.715], [8.264, 0.508, 19.564], [0.651, 5.714, 18.171], [9.728, 9.323, 20.06], [0.884, 9.341, 23.731], [1.589, 3.791, 18.563], [2.59, 2.408, 15.632], [7.275, 9.062, 19.443], [7.063, 8.934, 16.439], [4.813, 3.725, 12.118], [3.02, 7.184, 15.866], [1.149, 3.63, 15.278], [5.719, 10.095, 14.714], [8.56, 7.608, 16.183], [3.083, 0.366, 19.869], [8.266, 3.828, 15.7], [4.034, 3.586, 16.205], [9.703, 7.604, 17.934], [3.263, 8.77, 11.54], [10.302, 2.423, 16.178], [1.815, 7.554, 17.923], [9.92, 0.166, 15.258], [4.73, 5.344, 15.849]]}, "structure_after_r2SCAN": {"cell_angstrom": [10.5, 10.5, 29.0], "elements": "O Si O O O O Si O O O Si O O O Si O O Si O Si O Si O O O Si O Si Si O Si Si O O O O Si O O O O O Si O O O O O Si Si Si Si O O O O O O O O Si O O Si Si Si O O Si O Si O Hf O O O Hf Hf Hf O O O Hf Hf O O O Hf Hf O O Hf O O O O Hf O O Hf Hf Hf O O O O O O Hf O Hf O O O O O Hf O Hf Hf O Hf O Hf O O O O O O Hf O Hf O O O O O Hf Hf O O O O O O O Sr Mg Sr Mg Mg Sr Mg O O O O Sr O", "tags": "1010111101100101101110101000101111011100001000010010101001000001011011002222222111221221121211111221122211222111212121212121212122112212121112111111111111111111", "positions_angstrom": [[6.991, 2.022, 14.228], [9.276, 6.598, 8.979], [1.433, 9.889, 10.478], [2.996, 5.014, 5.262], [7.47, 1.961, 11.464], [7.732, 7.971, 12.107], [0.378, 7.048, 13.269], [9.3, 9.859, 10.835], [1.563, 6.036, 6.993], [8.643, 6.2, 10.38], [0.264, 9.746, 11.554], [9.256, 2.443, 7.547], [2.486, 1.594, 8.986], [7.964, -0.095, 13.02], [8.118, 1.306, 7.436], [6.666, 10.101, 10.76], [4.365, 6.17, 12.278], [5.619, 5.34, 8.533], [3.453, 0.866, 11.464], [3.061, 9.952, 10.641], [0.51, 2.118, 10.926], [3.418, 9.474, 7.516], [4.183, 8.103, 14.006], [8.483, 7.932, 8.461], [0.503, 0.325, 12.762], [4.455, 5.193, 5.965], [5.246, 6.572, 5.603], [1.819, 4.564, 6.33], [4.061, 2.414, 11.157], [4.248, 5.209, 7.623], [0.415, 1.972, 12.559], [1.562, 2.679, 9.831], [1.991, 6.776, 13.038], [2.83, 3.358, 10.617], [0.328, 7.123, 8.926], [9.612, 6.069, 12.744], [7.919, 9.512, 11.619], [1.398, 2.86, 13.357], [0.644, 3.569, 8.834], [4.739, 2.2, 7.679], [10.146, 8.079, 6.551], [4.772, 8.794, 6.94], [8.229, 6.388, 11.922], [6.522, 4.073, 8.014], [7.016, 1.912, 6.402], [3.622, 9.763, 9.119], [6.17, 6.789, 8.061], [5.244, 1.918, 10.169], [5.922, 2.996, 6.923], [5.887, 7.631, 6.688], [6.662, 1.191, 10.29], [8.675, 8.676, 7.035], [0.165, 8.367, 12.34], [8.685, 10.321, 7.084], [9.38, 2.222, 13.141], [0.257, 4.085, 6.226], [2.465, 3.141, 6.851], [10.524, 7.355, 14.784], [2.119, 8.528, 7.369], [7.323, 1.287, 8.85], [10.026, 3.853, 7.68], [3.101, 0.407, 6.783], [5.366, 3.873, 5.663], [5.398, 5.069, 11.727], [0.922, 7.451, 7.432], [7.869, 1.606, 12.998], [6.939, 5.432, 12.234], [9.201, 5.213, 8.08], [3.481, 7.494, 12.71], [5.416, 5.231, 10.106], [3.167, 1.871, 7.531], [7.318, 8.254, 6.197], [10.888, 1.24, 21.913], [9.533, 8.244, 23.374], [4.283, 4.74, 23.383], [9.533, 4.74, 23.375], [10.901, 4.739, 21.906], [8.232, 2.988, 23.012], [10.901, 8.241, 21.905], [10.66, 4.738, 19.778], [7.501, -0.468, 18.041], [8.137, 4.888, 19.01], [2.986, 6.49, 23.013], [8.238, 6.491, 23.005], [5.616, 6.312, 17.705], [9.475, -0.496, 21.423], [7.083, 1.242, 23.441], [1.138, 1.313, 17.958], [9.407, 6.412, 19.38], [4.225, 2.982, 21.432], [1.962, 4.347, 16.077], [2.978, -0.508, 23.02], [10.485, 3.126, 17.8], [8.266, 5.135, 16.129], [5.33, 3.027, 17.753], [5.713, 0.685, 16.429], [6.603, 8.187, 17.839], [1.831, 1.24, 23.443], [6.754, 2.988, 21.628], [6.581, 1.344, 18.14], [4.177, 3.181, 19.372], [5.649, 4.74, 21.911], [1.505, 2.988, 21.63], [7.093, 4.745, 23.433], [10.506, -0.602, 17.767], [10.658, 1.191, 19.729], [4.237, 6.492, 21.429], [6.753, -0.506, 21.629], [5.636, 1.242, 21.92], [2.888, 8.226, 19.418], [3.677, -0.227, 16.339], [5.392, 4.758, 19.827], [7.094, 8.239, 23.435], [8.14, 1.338, 19.576], [6.764, 6.492, 21.617], [7.859, 2.769, 17.449], [8.232, -0.507, 23.012], [2.935, 4.858, 19.482], [5.648, 8.242, 21.913], [1.48, 8.168, 18.056], [4.274, 1.243, 23.401], [4.139, 6.529, 19.265], [9.476, 2.981, 21.424], [9.131, 3.109, 19.275], [1.842, 4.744, 23.437], [5.453, 8.245, 19.669], [4.282, 8.243, 23.385], [5.198, 1.228, 19.686], [1.505, -0.505, 21.63], [4.224, -0.496, 21.434], [6.668, 4.598, 17.163], [4.961, 8.8, 16.773], [2.98, 2.987, 23.019], [9.525, 1.242, 23.392], [2.912, 0.192, 18.116], [1.515, 6.491, 21.62], [2.097, 8.977, 16.239], [9.488, 6.492, 21.419], [9.152, -0.554, 19.308], [1.54, 4.67, 17.985], [10.658, 8.239, 19.769], [1.841, 8.238, 23.436], [2.48, 2.771, 18.314], [3.635, 1.372, 15.114], [8.192, 7.968, 19.159], [7.743, 8.032, 16.157], [4.867, 3.539, 12.099], [3.814, 6.102, 15.594], [2.168, 2.644, 15.132], [6.334, 9.26, 14.716], [9.219, 6.749, 16.074], [4.065, -0.686, 19.541], [9.456, 3.213, 15.564], [5.386, 2.369, 15.366], [10.554, 6.558, 17.67], [3.43, 8.628, 11.522], [11.331, 1.404, 15.977], [2.674, 6.485, 17.67], [10.561, -0.713, 15.243], [5.559, 4.35, 15.546]]}, "run_times": ["melt and quench of 2 cells with the learned potential PET-MAD, 64 runs (160 atoms): 1,977 to 6,755 s each on 4 vCPUs (AMD EPYC, Intel Xeon).", "r²SCAN relaxation, 128 runs (160 atoms): 87 to 1,146 s each on 16 vCPUs (AMD EPYC, Intel Xeon).", "HSE06 single point, 4 runs (160 atoms): 406 to 487 s each on 16 vCPUs (AMD EPYC)."]}